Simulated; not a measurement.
{"formula": "Bi2TeS2", "space_group": "R3m", "property": "point defect", "of": {"defect": "Fe on Bi's site", "site": ["Bi", "3a", 0, 0, 0]}, "method": {"name": "HSE06 supercell at one k-point, with the atoms held where r²SCAN+rVV10 left them after a search in PBEsol, and corrected for its size", "program": "VASP 6.6.1, with our DFT code for the band gap and the permittivities, and pydefect 0.10.1 for the correction", "known_error": "Twelve levels of V to Ni in five semiconductors, none an oxide or halide, lay 0.2 eV too near the valence band on average and up to 0.75."}, "notes": ["Charges from +3 to −3 were calculated, in a supercell of 50 atoms whose images lie 10.9 Å apart. There, at one mean-value k-point, away from Γ, VASP relaxed 36 defect structures with PBEsol, and then, with r²SCAN+rVV10, the best at each charge that the defect held. A relaxation stops, often at its first step in the second functional, once it is predicted to gain under 4 meV more in the first or 8 meV in the second, and that gain is counted. One that runs out of steps may have up to 50 meV left. The size correction (after Kumagai and Oba) uses a static permittivity of 14 to 89 by axis. Of two sites it is on the one that is lowest at a charge of −1, by 0.48 eV in PBEsol. Its other charges were started only there, and on another site its levels may differ.", "Only the nearest neighbours are listed, so longer bonds may be left out.", "The remaining notes are on the crystal's structure and ground state.", "The ground state's two gaps alone don't show whether spin–orbit coupling has inverted the bands.", "Without spin–orbit coupling, the gap in r²SCAN+rVV10 of a compound of Pb, Bi or Po can be far wider than the real one, as it is in PbTe and Bi₂Te₃.", "With spin–orbit coupling a gap in r²SCAN+rVV10 is usually too narrow, unless the bands are inverted, so it needn't be nearer the real one than the gap without."], "caution": "Some of these results are doubtful; see the notes after them.", "structure": {"cell": {"a": 4.135, "c": 29.173}, "sites": [["Bi", "3a", 0, 0, 0], ["Bi", "3a", 0, 0, 0.2097], ["Te", "3a", 0, 0, 0.3957], ["S", "3a", 0, 0, 0.6035], ["S", "3a", 0, 0, 0.829]], "relaxed_in": "r²SCAN+rVV10", "starting_structure": "a calculated one, made by putting other elements into a structure from the Materials Project or the Crystallography Open Database and relaxing it with the learned potential PET-OMat"}, "values": {"host_band_gap_eV": 1.16}, "ground_state": {"method": "r²SCAN+rVV10", "program": "our DFT code", "energy_above_hull_meV_per_atom": 21, "magnetic_order": "none"}, "notes_on_the_results": {"notes": ["VASP then ran HSE06 on five of the defect's structures and on the perfect cell, with the atoms held. Those are the states that were stable in r²SCAN or might become so, with any other spin that lay lowest in PBEsol but that neither of the two could hold, and the hybrid hasn't tested any other charge. The valence-band top is the perfect cell's highest level, moved by r²SCAN's step from its k-point to the true top, and the gap of 1.2 eV is HSE06's by our DFT code. These values leave out spin–orbit coupling, which narrows the ground state's gap by 0.73 eV.", "As the Fermi level rises through the gap, the defect's charge goes from +3 to 0, then −1. (+3/0) lies 0.21 eV above the valence-band top and 0.95 eV below the conduction-band bottom. It takes more than one electron at once (negative U), and there the charge +2 lies 0.33 eV higher and +1 lies 0.14 eV higher. (0/−1) lies 0.54 eV above the valence-band top and 0.62 eV below the conduction-band bottom.", "Counting from the valence-band top, the study from r²SCAN+rVV10's energies, in the same gap, has (+3/+2) at 0.20 eV; (+2/+1) at 0.23 eV; (+1/0) at 0.26 eV; (0/−1) at 0.88 eV.", "At a charge of −1, with four unpaired electrons and 94% of the atoms' spin on one Fe, it has 3 S at 2.51 to 2.59 Å and 3 Te at 2.88 to 2.91 Å, where Bi had 3 Te at 3.00 Å and 3 S at 3.02 Å, and lies 0.3 Å off the site. At a charge of 0, with five unpaired electrons and 85% of the atoms' spin on one Fe, it has 3 S at 2.46 Å and 3 Te at 2.91 to 2.93 Å, where Bi had 3 Te at 3.00 Å and 3 S at 3.02 Å, and lies 0.4 Å off the site. At a charge of +3, with four unpaired electrons and 84% of the atoms' spin on one Fe, it has 3 S at 2.33 to 2.38 Å and 3 Te at 2.80 to 3.01 Å, where Bi had 3 Te at 3.00 Å and 3 S at 3.02 Å, and lies 0.6 Å off the site, and one Te atom has moved 0.8 Å towards the defect's site, and two Te have formed a bond of 2.79 Å.", "Where Fe has a partly filled d or f shell, its levels are less sure, since its structures and spins come from semilocal functionals, and a hybrid too can misplace such a shell. That near the valence-band top, and at so high a charge, (+3/0) may not lie in the gap at all, given the error of the correction for the cell's size.", "In r²SCAN another spin lay about as low at a charge of +1. The hybrid may not have been run with that spin, so such a charge may be more stable than it seems here."]}, "run_times": {"this_property": ["Our DFT code, r²SCAN single point, 2 runs (5 atoms): 4 s (100 k-points) and 9 s (338 k-points) on 4 vCPUs.", "Our DFT code, r²SCAN single point with band energies, 3 runs (5 atoms): from 5 s (200 k-points, bands at 7 k-points) to 20 s (200 k-points, bands at 104 k-points) on 4 vCPUs (Intel Xeon), summing to 31 s.", "Our DFT code, HSE06 single point with band energies (5 atoms, 121 k-points, bands at 4 k-points): 70 s on 16 vCPUs (Intel Xeon).", "Our DFT code, r²SCAN DFPT Γ-point phonons, permittivity and Born charges with their ground state (5 atoms, 200 k-points, 675-point k-mesh for the density and further k-points of its own for the field's response): 1.7 min on 4 vCPUs (AMD EPYC).", "pydefect, finite-size charge corrections, 46 runs: 1 to 4 s each on 4 vCPUs, summing to 1.9 min.", "Its runs, timed or not, include those on the perfect crystal, and the semilocal search for the defect's structures."]}}